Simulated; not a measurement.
{"formula": "Li3SmSb2", "space_group": "P-3m1", "property": "point defect", "of": {"defect": "Te on Sb's site"}, "method": {"name": "HSE06 supercell at one k-point, with the atoms held where r²SCAN left them after a search in PBEsol, and corrected for its size", "program": "VASP 6.6.1, with our DFT code for the band gap and the permittivities, and pydefect 0.10.1 for the correction", "known_error": "Twenty donors' levels were 0.13 eV from measured ones on average, but the eight deeper than 0.1 eV were 0.3 off and the worst 1.2; those tests had no host whose gap r²SCAN closes."}, "notes": ["Charges from +1 to −1 were calculated, in a supercell of 54 atoms whose images lie 10.7 Å apart. There, at one mean-value k-point, away from Γ, VASP relaxed ten defect structures with PBEsol, and then, with r²SCAN, the best at each charge that the defect held. A relaxation stops, often at its first step in the second functional, once it is predicted to gain under 4 meV more in the first or 8 meV in the second, and that gain is counted. One that runs out of steps may have up to 50 meV left. The size correction (after Kumagai and Oba) uses a static permittivity of 26 to 29 by axis, from our DFT code's perturbation theory with r²SCAN. That functional gives this crystal next to no gap, so the permittivity is a rough one, from a coarse k-mesh that avoids the points of high symmetry, and with the response to a field in HSE06.", "The remaining notes are on the crystal's structure and ground state.", "Sm is calculated as trivalent, with its 4f electrons held in the core, so their moment and levels are left out. Its PAW file is pslibrary's, regenerated with an added f projector that was set by agreement with VASP.", "The ground state's values with spin–orbit coupling are our DFT code's without it, plus the changes that VASP finds in r²SCAN, since our DFT code can't add it with our PAW files that hold 4f electrons in the core."], "caution": "Some of these results are doubtful; see the notes after them.", "structure": {"cell": {"a": 4.567, "c": 7.279}, "sites": [["Li", "1a", 0, 0, 0], ["Li", "2d", "1/3", "2/3", 0.1463], ["Sm", "1b", 0, 0, 0.5], ["Sb", "2d", "1/3", "2/3", 0.7526]], "relaxed_in": "r²SCAN", "starting_structure": "a calculated one from the Materials Project"}, "values": {"stable_charges": [1, 0], "transition_levels": [{"charges": "+1/0", "above_valence_band_eV": 0.07, "below_conduction_band_eV": 0.0, "kind": "shallow donor"}]}, "ground_state": {"method": "r²SCAN", "program": "our DFT code", "energy_above_hull_meV_per_atom": 0, "magnetic_order_without_4f_moments": "none"}, "notes_on_the_results": {"notes": ["VASP then ran HSE06 on two of the defect's structures and on the perfect cell, with the atoms held. Those are the states that were stable in r²SCAN or might become so, and the hybrid hasn't tested any other charge. The valence-band top is the perfect cell's highest level, moved by r²SCAN's step from its k-point to the true top, and the gap of 0.1 eV is HSE06's by our DFT code. Spin–orbit coupling is left out, and may narrow that gap by up to a few tenths of an eV. The 4f electrons of Sm are held in the core, so any band edge, level or trapping that they would bring is left out.", "As the Fermi level rises through the gap, the defect's charge goes from +1 to 0. (+1/0) is shallow: no deeper state of its electron was found, and a hydrogen-like model with a calculated band mass of 0.29 free-electron masses binds it by under 0.01 eV. No negative state was found to be stable in the gap.", "Counting from the valence-band top, the study from r²SCAN's energies, in the same gap, has (+1/0) shallow, under 0.01 eV from the conduction-band bottom by a hydrogen-like model.", "At a charge of +1, it has 7 Li at 2.76 to 3.29 Å and 3 Sm at 3.30 Å, where Sb had 7 Li at 2.74 to 3.19 Å and 3 Sm at 3.21 Å.", "In HSE06 some of the charge is in a band at a charge of 0, so that state is left out.", "At a charge of −1 the extra electrons spread widely from each of the search's usual starting structures that settled in PBEsol, whose conduction band lies too low. So four distorted starting structures were relaxed again at a k-point where that band lies 0.12 eV higher. None gave a settled structure with those electrons localised in the gap. A DX centre isn't ruled out.", "These further numbers aren't settled. A state at a charge of 0 isn't counted, since some of the charge is in a band. If it is counted, then by HSE06's own states, at +1 and 0, (+1/0) lies 0.17 eV inside the conduction band. The energy of so spread an electron depends on the cell. At its one k-point, the perfect crystal's lowest empty level lies 0.41 eV above the conduction-band bottom, and the electron gains up to 0.11 eV by exchange with itself.", "With so narrow a gap in r²SCAN the bands are far from parabolic, so the band mass is rough, and so is a shallow level's depth. Only the nearest neighbours are listed, so longer bonds may be left out.", "A shallow level's depth isn't the hybrid's own, since the model takes its mass and permittivity from the study in r²SCAN. The level (+1/0) lies so near the valence-band top that the charge +1 may not be stable.", "In r²SCAN the crystal's bands meet or nearly do, so its step to the valence-band top is rough.", "The remaining notes are on the crystal's structure and ground state.", "The ground state's bands, in r²SCAN, touch or overlap only slightly, and that functional can close a real gap."]}, "run_times": {"this_property": ["Our DFT code, r²SCAN single point, 2 runs (6 atoms): 6 s (100 k-points) and 9 s (320 k-points) on 4 vCPUs (Intel Xeon).", "Our DFT code, HSE06 single point (6 atoms, 144 k-points): 17 s on 16 vCPUs (AMD EPYC).", "Our DFT code, r²SCAN single point with band energies (6 atoms, 196 k-points, bands at 4 k-points): 7 s on 4 vCPUs (Intel Xeon).", "Our DFT code, r²SCAN DFPT permittivity and Born charges with their ground state, stopped by an error (6 atoms, 75 k-points): 41 s on 16 vCPUs (Intel Xeon).", "Our DFT code, HSE06 DFPT permittivity and Born charges with their ground state (6 atoms, 75 k-points): 8.2 min on 16 vCPUs (AMD EPYC).", "Our DFT code, r²SCAN DFPT Γ-point phonons with their ground state (6 atoms, 75 k-points): 5.8 min on 4 vCPUs (Intel Xeon).", "pydefect, finite-size charge corrections, 10 runs: 2 to 3 s each on 4 vCPUs (AMD EPYC), summing to 25 s.", "Its runs, timed or not, include those on the perfect crystal, and the semilocal search for the defect's structures."]}}